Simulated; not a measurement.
{"formula": "ReBe2", "space_group": "P6_3/mmc", "property": "electric field gradients and quadrupole couplings", "method": {"name": "r²SCAN", "program": "dft", "known_error": "In our tests on 74 crystals, 83 quadrupole couplings of various elements lay typically 10% from the measured ones, and within 25% four times in five, though small ones can be far off."}, "notes": ["The gradients are for atoms at rest. Vzz is the tensor's principal value of largest size. A coupling is the size of eQVzz/h, for the isotope's tabulated quadrupole moment Q (Stone, IAEA, INDC(NDS)-0833, 2021). A site's number counts its element's sites in the structure's order. The gradients are calculated with harder PAW data than usual, which can change the gradients at elements other than Re by about a tenth.", "Spin–orbit coupling is left out, which can move the gradients at and beside Re. In our tests it moved some heavy elements' by next to nothing, and Bi's in Bi₂Se₃ by over half."], "structure": {"cell": {"a": 4.355, "c": 7.112}, "sites": [["Re", "4f", "1/3", "2/3", 0.0621], ["Be", "2a", 0, 0, 0], ["Be", "6h", 0.831, 0.662, 0.25]], "relaxed_in": "r²SCAN", "starting_structure": "a calculated one from the Materials Project"}, "values": {"sites": {"Re": {"Vzz_1e21_V_per_m2": -3.37, "asymmetry": 0.0, "Vzz_axis": "along c (towards a neighbouring Re)", "isotope": "187Re", "quadrupole_coupling_size_MHz": 158, "highest_NQR_line_MHz": 47.4}, "Be1": {"Vzz_1e21_V_per_m2": 0.14, "asymmetry": 0.0, "isotope": "9Be", "quadrupole_coupling_size_MHz": 0.174, "highest_NQR_line_MHz": 0.087}, "Be2": {"Vzz_1e21_V_per_m2": 0.02}}}, "ground_state": {"method": "r²SCAN", "program": "dft", "energy_above_hull_meV_per_atom": 0, "magnetic_order": "none"}, "notes_on_the_results": {"notes": ["By Löwdin's projections, Re's d orbitals hold 5.82 electrons, and dxy + dx²−y² − (dxz + dyz)/2 − dz² is −0.02, with z along the axis of Vzz. These counts move charge from anions to cations, so they compare only between sites with like neighbours, and to about 0.03 electron. A positive imbalance makes Vzz more positive, but uneven p orbitals, which aren't counted, often outweigh it.", "At Be1 and Be2, a coarser mesh of k-points may change the gradient by up to a quarter, or by 0.04 × 10²¹ V/m² where it is small.", "At Be2 the asymmetry comes out as 0.20, and 9Be's coupling and highest NQR line as 0.021 and 0.011 MHz. Only Vzz is given as a value, and it shows only that the gradient is near zero, since in a metal so small a one may be mostly the k-mesh's noise."]}, "run_times": {"this_property": ["r²SCAN single point with electric field gradients (12 atoms, 2,025 k-points, 800 eV cutoff): 12 s on 16 vCPUs (AMD EPYC).", "r²SCAN single point with electric field gradients (12 atoms, 1,008 k-points, 800 eV cutoff): 19 s on 4 vCPUs (AMD EPYC).", "r²SCAN single point (12 atoms, 1,008 k-points): 10 s on 4 vCPUs (AMD EPYC).", "Together these used 5.1 vCPU-minutes."]}}